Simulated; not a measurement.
{"series": "Ions by the loss of Br from MoCl₅₋ₙBrₙ, in the gas", "what_changes": "the number of Cl ligands that Br replaces, n", "about": "These values are gathered from the members' own records, and the series may have further members that aren't given here. A pair of members is compared in the methods that have both. The methods disagree on it if two put it in opposite orders, each by more than any stated margin, and it's otherwise too close to tell if one is within that margin. Signs are counted likewise. A percentage is null where the mean size is within the margin. Agreement between methods doesn't show that they're right.", "quantities": [{"quantity": "the threshold at 0 K of dissociative attachment, with the electron on what is lost, in eV", "methods_and_checks": ["A threshold is the least energy that an electron has to bring for the parts at rest, with no barrier or resonance calculated, and a negative one means that the step gives out energy. Single points in PySCF, in a triple-zeta basis with diffuse functions (quadruple zeta for CCSD(T)), on ωB97X-D3(BJ) structures, with a shared spin–orbit shift and, unless the value is vertical, zero-point energy. A member may never have been made. Each ion has the lowest form that any start reached. Other isomers weren't searched for, and may lie lower. Thresholds of attachment aren't checked against measurements."], "members": [{"member": "e⁻ + MoCl4Br → MoCl4 + Br⁻", "ωB97M-V": -2.23, "PBE0-D3(BJ)": -1.97, "r²SCAN-D4": -1.82, "B2GP-PLYP-D3(BJ)": -1.73, "CCSD(T)": -1.99}, {"member": "e⁻ + MoCl3Br2 → MoCl3Br + Br⁻", "ωB97M-V": -2.24, "PBE0-D3(BJ)": -1.99, "r²SCAN-D4": -1.85, "B2GP-PLYP-D3(BJ)": -1.72, "CCSD(T)": -1.99}, {"member": "e⁻ + MoCl2Br3 → MoCl2Br2 + Br⁻", "ωB97M-V": -2.26, "PBE0-D3(BJ)": -2.0, "r²SCAN-D4": -1.89, "B2GP-PLYP-D3(BJ)": -1.72, "CCSD(T)": -2.0}, {"member": "e⁻ + MoClBr4 → MoClBr3 + Br⁻", "ωB97M-V": -2.26, "PBE0-D3(BJ)": -2.0, "r²SCAN-D4": -1.9, "B2GP-PLYP-D3(BJ)": -1.71, "CCSD(T)": -2.01}, {"member": "e⁻ + MoBr5 → MoBr4 + Br⁻", "ωB97M-V": -2.27, "PBE0-D3(BJ)": -2.0, "r²SCAN-D4": -1.91, "B2GP-PLYP-D3(BJ)": -1.68, "CCSD(T)": -2.0}], "agreement": {"margin": 0.05, "all methods": {"on_each_member's_sign": {"agree": 5, "disagree": 0}, "on_each_pair's_order": {"agree": 0, "disagree": 0, "too_close_to_tell": 10}}, "PBE0-D3(BJ) against ωB97M-V": {"on_each_member's_sign": {"agree": 5, "disagree": 0}, "on_each_pair's_order": {"agree": 0, "disagree": 0, "too_close_to_tell": 10}, "mean_difference": 0.26, "mean_absolute_difference_as_percent_of_the_mean_size": 11.5, "mean_absolute_difference_in_changes_between_members_as_percent_of_their_mean_size": null}, "r²SCAN-D4 against ωB97M-V": {"on_each_member's_sign": {"agree": 5, "disagree": 0}, "on_each_pair's_order": {"agree": 0, "disagree": 0, "too_close_to_tell": 10}, "mean_difference": 0.378, "mean_absolute_difference_as_percent_of_the_mean_size": 16.8, "mean_absolute_difference_in_changes_between_members_as_percent_of_their_mean_size": null}, "B2GP-PLYP-D3(BJ) against ωB97M-V": {"on_each_member's_sign": {"agree": 5, "disagree": 0}, "on_each_pair's_order": {"agree": 0, "disagree": 0, "too_close_to_tell": 10}, "mean_difference": 0.54, "mean_absolute_difference_as_percent_of_the_mean_size": 24.0, "mean_absolute_difference_in_changes_between_members_as_percent_of_their_mean_size": null}, "CCSD(T) against ωB97M-V": {"on_each_member's_sign": {"agree": 5, "disagree": 0}, "on_each_pair's_order": {"agree": 0, "disagree": 0, "too_close_to_tell": 10}, "mean_difference": 0.254, "mean_absolute_difference_as_percent_of_the_mean_size": 11.3, "mean_absolute_difference_in_changes_between_members_as_percent_of_their_mean_size": null}}}, {"quantity": "the threshold at 0 K of dissociative ionisation, in eV", "methods_and_checks": ["A threshold is the least energy that an electron has to bring for the parts at rest, with no barrier or resonance calculated, and a negative one means that the step gives out energy. Single points in PySCF, in a triple-zeta basis with diffuse functions (quadruple zeta for CCSD(T)), on ωB97X-D3(BJ) structures, with a shared spin–orbit shift and, unless the value is vertical, zero-point energy. A member may never have been made. Each ion has the lowest form that any start reached. Other isomers weren't searched for, and may lie lower. The check that follows covers only the members that are marked as within it. On 16 measured thresholds of dissociative ionisation (of halomethanes, three hydrides and three carbonyls), ωB97M-V is off by a mean of 0.25 eV (2.1%), which passes the limit of 3% that was set beforehand, as do its trends."], "members": [{"member": "e⁻ + MoCl4Br → MoCl4⁺ + Br + 2 e⁻", "ωB97M-V": 9.97, "PBE0-D3(BJ)": 10.09, "r²SCAN-D4": 10.12, "B2GP-PLYP-D3(BJ)": 10.11, "CCSD(T)": 10.06}, {"member": "e⁻ + MoCl3Br2 → MoCl3Br⁺ + Br + 2 e⁻", "ωB97M-V": 9.86, "PBE0-D3(BJ)": 9.96, "r²SCAN-D4": 9.97, "B2GP-PLYP-D3(BJ)": 9.98, "CCSD(T)": 9.94}, {"member": "e⁻ + MoCl2Br3 → MoCl2Br2⁺ + Br + 2 e⁻", "ωB97M-V": 9.76, "PBE0-D3(BJ)": 9.84, "r²SCAN-D4": 9.84, "B2GP-PLYP-D3(BJ)": 9.84, "CCSD(T)": 9.82}, {"member": "e⁻ + MoClBr4 → MoClBr3⁺ + Br + 2 e⁻", "ωB97M-V": 9.68, "PBE0-D3(BJ)": 9.75, "r²SCAN-D4": 9.73, "B2GP-PLYP-D3(BJ)": 9.73, "CCSD(T)": 9.73}, {"member": "e⁻ + MoBr5 → MoBr4⁺ + Br + 2 e⁻", "ωB97M-V": 9.6, "PBE0-D3(BJ)": 9.67, "r²SCAN-D4": 9.65, "B2GP-PLYP-D3(BJ)": 9.65, "CCSD(T)": 9.64}], "agreement": {"margin": 0.05, "all methods": {"on_each_member's_sign": {"agree": 5, "disagree": 0}, "on_each_pair's_order": {"agree": 10, "disagree": 0}}, "PBE0-D3(BJ) against ωB97M-V": {"on_each_member's_sign": {"agree": 5, "disagree": 0}, "on_each_pair's_order": {"agree": 10, "disagree": 0}, "mean_difference": 0.088, "mean_absolute_difference_as_percent_of_the_mean_size": 0.9, "mean_absolute_difference_in_changes_between_members_as_percent_of_their_mean_size": 14.1}, "r²SCAN-D4 against ωB97M-V": {"on_each_member's_sign": {"agree": 5, "disagree": 0}, "on_each_pair's_order": {"agree": 10, "disagree": 0}, "mean_difference": 0.088, "mean_absolute_difference_as_percent_of_the_mean_size": 0.9, "mean_absolute_difference_in_changes_between_members_as_percent_of_their_mean_size": 28.3}, "B2GP-PLYP-D3(BJ) against ωB97M-V": {"on_each_member's_sign": {"agree": 5, "disagree": 0}, "on_each_pair's_order": {"agree": 10, "disagree": 0}, "mean_difference": 0.088, "mean_absolute_difference_as_percent_of_the_mean_size": 0.9, "mean_absolute_difference_in_changes_between_members_as_percent_of_their_mean_size": 27.2}, "CCSD(T) against ωB97M-V": {"on_each_member's_sign": {"agree": 5, "disagree": 0}, "on_each_pair's_order": {"agree": 10, "disagree": 0}, "mean_difference": 0.064, "mean_absolute_difference_as_percent_of_the_mean_size": 0.7, "mean_absolute_difference_in_changes_between_members_as_percent_of_their_mean_size": 14.1}}}, {"quantity": "the threshold at 0 K of dissociative attachment, with the electron on what remains, in eV", "methods_and_checks": ["A threshold is the least energy that an electron has to bring for the parts at rest, with no barrier or resonance calculated, and a negative one means that the step gives out energy. Single points in PySCF, in a triple-zeta basis with diffuse functions (quadruple zeta for CCSD(T)), on ωB97X-D3(BJ) structures, with a shared spin–orbit shift and, unless the value is vertical, zero-point energy. A member may never have been made. Each ion has the lowest form that any start reached. Other isomers weren't searched for, and may lie lower. Thresholds of attachment aren't checked against measurements."], "members": [{"member": "e⁻ + MoCl4Br → MoCl4⁻ + Br", "note": "ωB97M-V is 0.36 eV from CCSD(T) for this value, so the main value is unsure. CCSD(T) is unsure, since its triples move it by 0.88 eV for this value.", "ωB97M-V": -1.93, "PBE0-D3(BJ)": -1.41, "r²SCAN-D4": -1.0, "B2GP-PLYP-D3(BJ)": -1.16, "CCSD(T)": -1.56}, {"member": "e⁻ + MoCl3Br2 → MoCl3Br⁻ + Br", "note": "ωB97M-V is 0.39 eV from CCSD(T) for this value, so the main value is unsure. CCSD(T) is unsure, since its triples move it by 0.90 eV for this value.", "ωB97M-V": -1.97, "PBE0-D3(BJ)": -1.44, "r²SCAN-D4": -1.07, "B2GP-PLYP-D3(BJ)": -1.14, "CCSD(T)": -1.57}, {"member": "e⁻ + MoCl2Br3 → MoCl2Br2⁻ + Br", "note": "ωB97M-V is 0.41 eV from CCSD(T) for this value, so the main value is unsure. CCSD(T) is unsure, since its triples move it by 0.90 eV for this value.", "ωB97M-V": -2.04, "PBE0-D3(BJ)": -1.51, "r²SCAN-D4": -1.16, "B2GP-PLYP-D3(BJ)": -1.16, "CCSD(T)": -1.63}, {"member": "e⁻ + MoClBr4 → MoClBr3⁻ + Br", "note": "ωB97M-V is 0.42 eV from CCSD(T) for this value, so the main value is unsure. CCSD(T) is unsure, since its triples move it by 0.90 eV for this value.", "ωB97M-V": -2.06, "PBE0-D3(BJ)": -1.52, "r²SCAN-D4": -1.18, "B2GP-PLYP-D3(BJ)": -1.14, "CCSD(T)": -1.64}, {"member": "e⁻ + MoBr5 → MoBr4⁻ + Br", "note": "ωB97M-V is 0.44 eV from CCSD(T) for this value, so the main value is unsure. CCSD(T) is unsure, since its triples move it by 0.91 eV for this value.", "ωB97M-V": -2.1, "PBE0-D3(BJ)": -1.54, "r²SCAN-D4": -1.2, "B2GP-PLYP-D3(BJ)": -1.11, "CCSD(T)": -1.66}], "agreement": {"margin": 0.05, "all methods": {"on_each_member's_sign": {"agree": 5, "disagree": 0}, "on_each_pair's_order": {"agree": 0, "disagree": 0, "too_close_to_tell": 10}}, "PBE0-D3(BJ) against ωB97M-V": {"on_each_member's_sign": {"agree": 5, "disagree": 0}, "on_each_pair's_order": {"agree": 6, "disagree": 0, "too_close_to_tell": 4}, "mean_difference": 0.536, "mean_absolute_difference_as_percent_of_the_mean_size": 26.5, "mean_absolute_difference_in_changes_between_members_as_percent_of_their_mean_size": 20.9}, "r²SCAN-D4 against ωB97M-V": {"on_each_member's_sign": {"agree": 5, "disagree": 0}, "on_each_pair's_order": {"agree": 6, "disagree": 0, "too_close_to_tell": 4}, "mean_difference": 0.898, "mean_absolute_difference_as_percent_of_the_mean_size": 44.5, "mean_absolute_difference_in_changes_between_members_as_percent_of_their_mean_size": 27.9}, "B2GP-PLYP-D3(BJ) against ωB97M-V": {"on_each_member's_sign": {"agree": 5, "disagree": 0}, "on_each_pair's_order": {"agree": 0, "disagree": 0, "too_close_to_tell": 10}, "mean_difference": 0.878, "mean_absolute_difference_as_percent_of_the_mean_size": 43.5, "mean_absolute_difference_in_changes_between_members_as_percent_of_their_mean_size": 123.3}, "CCSD(T) against ωB97M-V": {"on_each_member's_sign": {"agree": 5, "disagree": 0}, "on_each_pair's_order": {"agree": 6, "disagree": 0, "too_close_to_tell": 4}, "mean_difference": 0.408, "mean_absolute_difference_as_percent_of_the_mean_size": 20.2, "mean_absolute_difference_in_changes_between_members_as_percent_of_their_mean_size": 37.2}}}]}